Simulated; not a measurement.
{"formula": "RhSbAs", "space_group": "P2_1/c", "property": "dielectric response", "method": {"name": "r²SCAN perturbation theory, at 0 K", "program": "dft", "known_error": "In our tests against measurements, in r²SCAN, electronic permittivities over 5, in transition metals' compounds, were typically 16% too high (12 crystals), and static ones from 20 to 40 were 16% off (20, mostly measured at room temperature)."}, "notes": ["In our tests on crystals that have gaps under 1.5 eV and no Pb or Bi, the electronic permittivity was up to 40% off.", "The indices and the reflectance, at normal incidence, hold well below the gap and above the vibrations, and the polarisability is by Clausius and Mossotti's relation. A single permittivity is a mean over directions, and the single index and the reflectance follow from the mean electronic permittivity. The principal indices are listed lowest first, and the birefringence is their spread.", "Tensors have x along a and y in the plane of a and b, and a Born tensor is that of the atom at its site's listed position, with a row for each direction of the field.", "The listed frequencies are harmonic, at Γ and transverse, with each degenerate set given once. Stability away from Γ wasn't calculated.", "The values leave out spin–orbit coupling."], "caution": "Some of these results are doubtful; see the notes after them.", "values": {"static_permittivity": 34.6, "electronic_permittivity": 25.8, "ionic_permittivity": 8.81, "refractive_index": 5.08, "principal_refractive_indices": [4.806, 5.095, 5.326], "birefringence": 0.52, "reflectance_below_the_gap": 0.45, "electronic_polarisability_Å3_per_formula_unit": 12.6, "static_permittivity_tensor": [[33.6, 0, -0.2], [0, 37.0, 0], [-0.2, 0, 33.3]], "electronic_permittivity_tensor": [[25.5, 0, -1.1], [0, 28.4, 0], [-1.1, 0, 23.6]], "born_charges_e": [{"site": "Rh", "mean": -5.28, "tensor": [[-5.23, -0.51, -0.51], [-0.38, -4.82, 0.3], [-0.24, 0.33, -5.8]]}, {"site": "Sb", "mean": 2.94, "tensor": [[2.62, 0.15, 0.41], [0.51, 2.94, -0.48], [-0.14, -0.08, 3.25]]}, {"site": "As", "mean": 2.34, "tensor": [[2.6, -0.52, 0.09], [-0.51, 1.88, 0.26], [0.38, 0.06, 2.55]]}], "infrared_active_frequencies_cm-1": [112, 116, 149, 168, 172, 188, 190, 194, 199, 205, 214, 219, 226, 269, 272], "permittivity_that_each_adds": [0.0, 1.17, 0.71, 0.05, 0.71, 0.59, 0.2, 0.58, 0.23, 0.1, 2.85, 0.12, 0.34, 0.74, 0.41], "other_optical_frequencies_cm-1": [86, 87, 115, 115, 138, 143, 155, 162, 191, 203, 211, 218, 221, 223, 231, 237, 258, 273], "highest_polar_longitudinal_frequency_cm-1": 282}, "structure": {"cell": {"a": 6.384, "b": 6.352, "c": 6.433, "beta": 114.83}, "sites": [["Rh", "4e", 0.2152, 0.008, 0.2062], ["Sb", "4e", 0.3445, 0.6285, 0.134], ["As", "4e", 0.1524, 0.1368, 0.8252]], "relaxed_in": "r²SCAN", "starting_structure": "a calculated one from the Materials Project"}, "ground_state": {"method": "r²SCAN", "program": "dft", "energy_above_hull_meV_per_atom": 0, "magnetic_order": "none"}, "notes_on_the_results": {"notes": ["The k-mesh may be coarse for the vibrations. It wasn't refined further, since a small error in their forces would change the static permittivity by under 4%.", "The least direct gap is only 0.50 eV in r²SCAN, whose gaps are usually too narrow, so the electronic permittivity and the figures that grow with it may be too large. In our tests r²SCAN's ε∞ was 7% above measurement in GaAs, but 29% in Cu₂O, whose band edge has d states.", "Of the 8.81 that the ions add to the mean permittivity, 2.85 comes from the vibration at 214 cm⁻¹ (kinetic energy 55% Rh and 42% As), 1.17 from that at 116 cm⁻¹ (65% Sb, 20% As and 15% Rh) and 0.74 from that at 269 cm⁻¹ (68% As and 31% Rh). The polar vibrations' mean frequency, weighted by what each adds and taken over inverse squares, is 178 cm⁻¹.", "The lowest optical vibration's kinetic energy is 59% Sb, 26% As and 14% Rh, and the highest one's 83% As and 14% Rh.", "The structure's symmetry forbids piezoelectricity.", "The remaining notes are on the crystal's structure and ground state.", "In r²SCAN, a gap as narrow as this crystal's is often half the real one, or less."]}, "run_times": {"this_property": ["r²SCAN DFPT Γ-point phonons, permittivity and Born charges with their ground state (12 atoms, 180 k-points, 810-point k-mesh for the density and further k-points of its own for the field's response): 5.2 min on 16 vCPUs (AMD EPYC)."]}}